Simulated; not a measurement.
{"formula": "GaAsO4", "space_group": "Cmcm", "property": "effective masses", "method": {"name": "r²SCAN without spin–orbit coupling or phonons, as the bare bands' conductivity masses, averaged over each edge's carriers at 300 K", "program": "The DFT code and BoltzTraP2 26.3.1", "known_error": "In our tests against HSE06 with spin–orbit coupling, r²SCAN's mean masses were 8% off for the electrons of 12 semiconductors and 13% off for the holes of nine, which were mostly too light."}, "notes": ["A carrier's mass is the harmonic mean over directions.", "The distance to the next band is the least at one k-point, among the states within 0.1 eV of the edge.", "Coordinates of k are in the reciprocal axes of the conventional cell.", "The remaining notes are on the crystal's structure and ground state.", "The gap in r²SCAN is typically 20 to 30% too narrow, by our tests."], "caution": "The crystal's structure or ground state is in some doubt; see the notes after the results.", "structure": {"cell": {"a": 5.404, "b": 7.933, "c": 6.24}, "sites": [["Ga", "4a", 0, 0, 0], ["As", "4c", 0, 0.3479, 0.25], ["O", "8f", 0, 0.2368, 0.0241], ["O", "8g", 0.2447, 0.9781, 0.25]], "relaxed_in": "r²SCAN", "starting_structure": "a calculated one from the Alexandria database"}, "values": {"electron_mass_mₑ": 0.33, "electron_masses_by_direction_mₑ": {"along a": 0.28, "along b": 0.34, "along c": 0.38}, "electron_density_of_states_mass_mₑ": 0.33, "effective_density_of_conduction_states_at_300_K_per_cm3": 4.7e+18, "conduction_bottom_at": "Γ", "distance_to_the_next_conduction_band_eV": 2.69, "hole_mass_mₑ": 2.0, "hole_masses_by_direction_mₑ": {"along a": 0.88, "along c": 4.1, "along b": 9.8}, "hole_density_of_states_mass_mₑ": 3.0, "effective_density_of_valence_states_at_300_K_per_cm3": 1.3e+20, "valence_top_at": "zone-boundary point k = (0, 1, 0)", "distance_to_the_next_valence_band_eV": 0.18}, "ground_state": {"method": "r²SCAN", "program": "dft", "energy_above_hull_meV_per_atom": 19, "magnetic_order": "none"}, "notes_on_the_results": {"notes": ["The remaining notes are on the crystal's structure and ground state.", "The crystal lies 19 meV per atom above another structure of this formula, a measured one (COD 1518033) in space group P3_121."]}, "run_times": {"this_property": ["r²SCAN single point with band energies, 2 runs (12 atoms, 72 k-points): 20 s (bands at 78 k-points) and 21 s (bands at 88 k-points) on 4 vCPUs (Intel Xeon).", "r²SCAN single point with band energies, 4 runs (12 atoms, 72 k-points): from 7 s to 11 s (both of those: bands at 248 k-points) on 16 vCPUs (Intel Xeon), summing to 33 s.", "BoltzTraP2, band interpolation and Boltzmann transport (12 atoms, 4 bands, 622 irreducible k-points): 27 s on 4 vCPUs (AMD EPYC).", "Together these used 13 vCPU-minutes."]}}